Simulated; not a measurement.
{"formula": "KLaSe4", "space_group": "P4/nbm", "property": "refractive index and optical absorption", "method": {"name": "r²SCAN+rVV10 by independent particles, moved to HSE06's gap, without excitons, local fields, phonons or spin–orbit coupling", "program": "dft", "known_error": "In our tests on 54 crystals with direct gaps over 1.2 eV, it missed the refractive index measured below the gap by 3% on average, while Abbe numbers were about a quarter too high, and absorption near the edge was often only half the measured."}, "notes": ["Local fields, which are strong in a molecule or a molecular ion, would lower the index most along its bonds, and can halve the birefringence. r²SCAN+rVV10 misplaces the f levels of La, so the transitions from or to them are unreliable.", "The onsets share the error of HSE06's gap. In our tests on 150 semiconductors to which it gave 1 to 4 eV, HSE06 missed the measured gap by 0.3 eV on average, and was up to about 1 eV too narrow in ionic ones.", "Coordinates of k are in the reciprocal axes of the conventional cell.", "The remaining notes are on the crystal's structure and ground state.", "The gap in r²SCAN+rVV10 is typically 20 to 30% too narrow, by our tests."], "values": {"refractive_index_at_long_wavelengths": 2.53, "electronic_permittivity": 6.4, "refractive_index_at_589_nm": 2.78, "refractive_index_at_589_nm_by_polarisation": {"across c": 2.99, "along c": 2.33}, "birefringence_at_long_wavelengths": 0.486, "birefringence_at_589_nm": 0.661, "abbe_number": null, "onset_of_direct_absorption_at_1_per_μm_eV": 2.38, "onset_above_band_gap_eV": 0.81, "onset_of_direct_absorption_at_10_per_μm_eV": 2.82, "direct_absorption_at_589_nm_per_μm": 0, "efficiency_of_an_ideal_solar_cell_0.5_μm_thick_by_direct_absorption_percent": 9.1}, "structure": {"origin_choice": 2, "cell": {"a": 6.412, "c": 8.3}, "sites": [["K", "2a", 0.25, 0.25, 0], ["La", "2b", 0.25, 0.25, 0.5], ["Se", "8m", 0.118, 0.882, 0.2787]], "relaxed_in": "r²SCAN+rVV10", "starting_structure": "a calculated one, made by putting other elements into a structure from the Materials Project or the Crystallography Open Database and relaxing it with the learned potential PET-OMat"}, "ground_state": {"method": "r²SCAN+rVV10", "program": "dft", "energy_above_hull_meV_per_atom": 5, "magnetic_order": "none"}, "notes_on_the_results": {"notes": ["Every transition is moved up by 0.59 eV, which makes the least direct gap 2.25 eV, as in HSE06. The band gap in HSE06 is 1.57 eV, and without phonons nothing is absorbed between the two.", "The transition across r²SCAN+rVV10's least direct gap, at a point near k = (0.27, 0.27, 0.04), is weak: its Kane energy 2|p|²/m is 0.06 eV, as a mean over polarisations (0.09 across c and 0.00 along c). The first transition at that point whose mean Kane energy is 1 eV or more lies 1.54 eV higher.", "Some polarisation reaches 1 per μm at 2.34 eV, and at 2.61 eV all of them do, a spread of 0.27 eV. By axis, it is first reached at 2.34 eV across c and 2.61 eV along c.", "Up to 9 eV, the mean ε₂, smoothed by 0.1 eV, has peaks of 3.6 at 3.3 eV, 11 at 4.4 eV, 8.5 at 6.8 eV and 6.0 at 7.9 eV.", "The mean index rises by 0.2940 from 656 to 486 nm, for an Abbe number of 6.1, which doesn't count, since the crystal absorbs at or near those wavelengths.", "Sunlight (AM1.5G) offers 26.4 mA/cm² above the band gap of 1.57 eV, of which a film 500 nm thick on a mirror, with no reflection at its front, absorbs 7.9 by direct transitions. With only the radiative loss of a perfect absorber with that gap, a film's efficiency would be 9.1%. With so indirect a gap a real film also absorbs with a phonon's help, as silicon does, and could be far more efficient."]}, "run_times": {"this_property": ["HSE06 single point with band energies (12 atoms, 54 k-points, bands at 5 k-points): 27 s on 16 vCPUs (AMD EPYC).", "r²SCAN+rVV10 single point with independent-particle optics (12 atoms, 54 k-points, 169 bands, k·p interpolation between the k-points): 68 s on 4 vCPUs (Intel Xeon).", "r²SCAN+rVV10 single point with independent-particle optics (12 atoms, 54 k-points, 1 k-point for the optics, 47 empty bands): 24 s on 4 vCPUs (AMD EPYC).", "Together these used 13 vCPU-minutes."]}}